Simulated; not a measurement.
{"property": "hyperfine couplings of a paramagnetic defect, as ESR and ENDOR would see them", "host": "monoclinic ZrO₂", "formula": "ZrO2", "defect": "Mn on a site of Zr", "symbol": "Mn_Zr", "charge": 1, "spin_S": "2", "method": "Every coupling is calculated by DFT, and not measured, in the plane-wave PAW program VASP 6.6.1 (a patched build), with the tensors as in Szász, Hornos, Marsman and Gali (Phys. Rev. B 88, 075202). Each is under its method's name: the screened hybrid HSE06; DD-PBE0, an unscreened hybrid with a share of 1/ε∞ = 0.206 of exact exchange (with ε∞ from r²SCAN in our DFT code); the meta-GGA r²SCAN; or the GGA PBEsol. With less exact exchange a trapped carrier tends to spread further. The cell has 144 sites, on r²SCAN's lattice from our DFT code, with the Γ point alone, a cutoff of 400 eV and the PAW files Mn_pv, O and Zr_sv_GW. The starting structure and the spin came from an earlier search over sites, shapes and spins, in r²SCAN and HSE06 in our DFT code. HSE06 relaxed it at that spin, aiming at forces under 0.05 eV/Å. Each method was then made self-consistent at that one structure and spin, from HSE06's orbitals. The contact term includes VASP's perturbative term for the core's polarisation at Mn and O, which VASP finds with a GGA's potential in every method. It leaves out the frozen core's polarisation at Zr. No zero-field splitting is given, since this method can't give one for spins on heavier atoms or on separate anions. The calculation is scalar-relativistic, with no spin–orbit coupling, and so has no g shift and no orbital term. It has no vibrations either. Nuclear spins, moments and abundances are from EasySpin's table, after Stone (IAEA INDC(NDS)-0658 and 0650).", "lab_check": "For transition-metal guests' own nuclei, the method missed its check against 28 measured couplings: HSE06's median error in a coupling's size was 39%, with 8 within 30%. DD-PBE0's was 39%, r²SCAN's 51% and PBEsol's 48%. Even the 16 d³ and d⁵ ions of V to Fe, which have little orbital moment, were all too small in size in HSE06, by 30 to 57%. The 5 d⁷ and d⁸ ions of Co, Ni and Cu, whose orbital term is left out, were all too large, by 15 to 216%. For nuclei other than transition-metal guests' own, the method passed its check against 73 measured couplings of 45 centres: HSE06's median error in a coupling's size was 7%, with 65 within 30%. DD-PBE0's was 7%, r²SCAN's 10% and PBEsol's 19%. HSE06's median error in 16 measured quadrupole couplings' sizes was 8%, and 58 of 71 centres had the point group of their source's model. Signs weren't checked, and many of the measured values were read from abstracts or from others' tables. Another 8 measured centres have no finished calculation.", "known_error": "In tests in HSE06 on a few centres, the largest coupling of the atom with the most spin changed by up to 7% in a cell twice as large (5 centres, in SiC, AlN, Si₃N₄ and HfO₂), by up to 3% with a higher cutoff and finer grids (9 centres), and by under 1% when relaxed further (10). In the first two of those tests, weaker couplings changed by up to 11% and 6%. All of those were at the Γ point. For five more centres in smaller cells of InGaZnO₄, In₂O₃ and ZnO, three of them at a mean-value point, the higher cutoff and finer grids changed none by over 4%. In narrower gaps the spin reaches further, and the errors are larger: for Se⁺ in Si, in PBEsol, 512 sites on a mesh changed the nearest Si's coupling by about 20%, and a weaker one by over a factor of two. Each PAW file was tested on a few small radicals or free ions, against all-electron X2C in PySCF in the same functional, with the coupling's operator by our own code. Each isotope below has VASP's error in a for the worst test with s-like spin, and for the worst with pure p or d spin, whose a comes from polarisation alone, where there was such a test. Those errors are percentages of the all-electron HSE06 value, and a positive one lies on the side away from zero. With p or d spin, much of r²SCAN's and PBEsol's difference from HSE06 in a is this error in the core's treatment, so b and the atoms' spins compare the functionals more fairly. The field gradients weren't tested in that way. Quadrupole couplings of B, Zn, Ga, Ge and In may be somewhat off. Searching 47 defects again, with three times the random moves, found a state that was over 0.1 eV lower at 5 of their 154 stable charges (3%), all in oxides.", "definitions": "Couplings are for H = S·A·I, with the state's whole spin S, and include the sign of the isotope's magnetic moment. The isotropic part a is the contact term. The axial part b is half of the dipolar principal value of largest size, so an axial tensor has a + 2b along its axis and a − b across it. At g = 2, 28.0 MHz splits a line by 1 mT. Vzz is the electric field gradient's principal value of largest size, and η is |Vxx − Vyy|/|Vzz|. In the methods other than HSE06, b and Vzz are from the principal values whose axes lie nearest to HSE06's. An atom's spin is the net spin, in electrons, of all the space that is nearer to it than to any other atom, so a vacancy's is shared among its neighbours. The parts by angular momentum are those within its PAW sphere, which misses much of a diffuse orbital and can take in some of a neighbour's. Places are in Å from the defect's middle. They and the axes are in the Cartesian frame of the primitive cell below. A small v is a vacancy.", "notes": ["Another state, with Sz = 1, was relaxed too, and in HSE06 lies 0.04 eV above this one. That one has opposed spins, and so is a mixture of spin states, whose own energies usually lie further apart.", "Spin lies in the d shell of Mn. Except in high-spin d⁵ and octahedral d³, the missing orbital term can change its couplings by up to a factor of three, or even their sign.", "A small a of Zr is rough, and wasn't used in finding the point group. The couplings were calculated with VASP's fine grid doubled. "], "structure_in_HSE06": {"in_words": "One Mn lies 0.40 Å from a 7-fold site of Zr, with 6 O at 1.83 to 2.05 Å.", "atoms_as_element_x_y_z_spin": ["Mn 0.00 0.00 0.00 2.99", "O -1.60 -0.88 0.02 0.10", "O -0.70 0.80 -1.54 -0.01", "O 1.02 -1.30 -0.91 -0.03", "O 1.48 1.23 -0.53 0.00", "O -1.04 1.46 0.98 0.87", "O 0.71 -1.07 1.60 -0.01", "O 1.29 1.47 2.19 0.01"]}, "spin_on_all_atoms_by_element": {"HSE06": {"Mn": 2.99, "O": 1.01, "Zr": 0.0}, "DD-PBE0": {"Mn": 2.94, "O": 1.06, "Zr": 0.0}, "r²SCAN": {"Mn": 2.85, "O": 1.15, "Zr": 0.0}, "PBEsol": {"Mn": 2.74, "O": 1.25, "Zr": 0.01}}, "isotopes": {"⁵⁵Mn": {"I": "5/2", "γ/2π_MHz/T": 10.529, "Q_barn": 0.33, "natural_abundance_percent": 100.0, "tests_on_radicals": {"with pure d spin": {"all_electron_a_in_HSE06_MHz": -291, "VASP's_error_percent": {"HSE06": -9, "r²SCAN": 13, "PBEsol": 0}}}}, "¹⁷O": {"I": "5/2", "γ/2π_MHz/T": -5.774, "Q_barn": -0.0256, "natural_abundance_percent": 0.038, "tests_on_radicals": {"with s-like spin": {"all_electron_a_in_HSE06_MHz": -275, "VASP's_error_percent": {"HSE06": 3, "r²SCAN": 15, "PBEsol": 6}}, "with pure p spin": {"all_electron_a_in_HSE06_MHz": -58.8, "VASP's_error_percent": {"HSE06": 5, "r²SCAN": 69, "PBEsol": 19}}, "VASP's_error_in_b_in_HSE06_percent": 2}}, "⁹¹Zr": {"I": "5/2", "γ/2π_MHz/T": -3.975, "Q_barn": -0.176, "natural_abundance_percent": 11.22, "tests_on_radicals": {"with pure d spin": {"all_electron_a_in_HSE06_MHz": 241, "VASP's_error_percent": {"HSE06": 16, "r²SCAN": 58}}, "with s-like spin": {"all_electron_a_in_HSE06_MHz": -255, "VASP's_error_percent": {"HSE06": -12, "r²SCAN": -9, "PBEsol": -10}}, "VASP's_error_in_b_in_HSE06_percent": 0}}}, "about_the_shells": "No symmetry was imposed on the runs. The approximate point group has those of the crystal's operations that keep the nearby atoms within 0.07 Å (0.2 Å in a flexible network, if its bonds match), and the main spins and their couplings within 15%, in HSE06 or on a mesh if one was run. Spins and tensors are averaged over it, since the supercell and its k-point often have less symmetry than the defect. Where they split like nuclei by more than that, the group found is too low. A shell is the nuclei of one element that lie about as far from the defect's middle and whose principal values match within about 5% of the largest, by symmetry or by chance. Its values are their mean, and its place, neighbours and axis are those of one of them. Only the defect's own atoms, those with the most spin and the most strongly coupled are given, and none that lies nearly as close to the defect's image in the next cell. The values are for one frozen structure, whose spin can be gathered on fewer atoms than ESR finds. A real centre that hops or tunnels between like distortions shows their average, and one on another of the host's sites may differ.", "approximate_point_group": "C1", "shells": [{"nucleus": "⁵⁵Mn", "count": 1, "role": "the defect's own and the one with the most spin in HSE06", "place_Å": "0.00 0.00 0.00", "neighbours": "6 O at 1.83 to 2.05 Å", "spin_on_each_atom": {"HSE06": 2.993, "DD-PBE0": 2.944, "r²SCAN": 2.851, "PBEsol": 2.74}, "spin_in_its_sphere_in_HSE06": {"s": 0.016, "p": 0.024, "d": 2.945}, "isotropic_a_MHz": {"HSE06": -98.6, "DD-PBE0": -98.5, "r²SCAN": -86.3, "PBEsol": -90.7}, "core's_part_of_a_in_HSE06_MHz": -193, "axial_b_MHz": {"HSE06": 6.06, "DD-PBE0": 6.06, "r²SCAN": 5.18, "PBEsol": 5.82}, "principal_values_in_HSE06_MHz": [-107, -103, -86.5], "axis_of_b_in_HSE06": "0.46 0.38 0.80", "quadrupole_coupling_eQVzz/h_MHz": {"HSE06": 27.9, "DD-PBE0": 26.5, "r²SCAN": 23.8, "PBEsol": 16.3}, "η_in_HSE06": 0.77}, {"nucleus": "¹⁷O", "count": 1, "place_Å": "-1.04 1.46 0.98", "from_the_nearest_atom_with_the_most_spin_Å": 2.05, "neighbours": "1 Mn at 2.05 Å and 2 Zr at 2.36 to 2.37 Å", "spin_on_each_atom": {"HSE06": 0.867, "DD-PBE0": 0.844, "r²SCAN": 0.772, "PBEsol": 0.589}, "spin_in_its_sphere_in_HSE06": {"s": 0.012, "p": 0.678}, "isotropic_a_MHz": {"HSE06": -12.6, "DD-PBE0": -11.6, "r²SCAN": -23.9, "PBEsol": -5.57}, "core's_part_of_a_in_HSE06_MHz": 26.9, "axial_b_MHz": {"HSE06": -32.2, "DD-PBE0": -31.5, "r²SCAN": -28.9, "PBEsol": -21.7}, "principal_values_in_HSE06_MHz": [-77.0, 20.5, 18.7], "axis_of_b_in_HSE06": "0.58 0.70 -0.42", "quadrupole_coupling_eQVzz/h_MHz": {"HSE06": -13.6, "DD-PBE0": -13.2, "r²SCAN": -11.6, "PBEsol": -7.27}, "η_in_HSE06": 0.49}, {"nucleus": "¹⁷O", "count": 1, "place_Å": "-1.60 -0.88 0.02", "from_the_nearest_atom_with_the_most_spin_Å": 1.83, "neighbours": "1 Mn at 1.83 Å and 2 Zr at 2.13 to 2.20 Å", "spin_on_each_atom": {"HSE06": 0.099, "DD-PBE0": 0.119, "r²SCAN": 0.154, "PBEsol": 0.194}, "spin_in_its_sphere_in_HSE06": {"s": 0.002, "p": 0.072}, "isotropic_a_MHz": {"HSE06": -3.03, "DD-PBE0": -3.1, "r²SCAN": -6.05, "PBEsol": -2.07}, "core's_part_of_a_in_HSE06_MHz": 3.21, "axial_b_MHz": {"HSE06": -5.18, "DD-PBE0": -5.46, "r²SCAN": -5.86, "PBEsol": -6.27}, "principal_values_in_HSE06_MHz": [-13.4, 6.94, -2.65], "quadrupole_coupling_eQVzz/h_MHz": {"HSE06": -4.19, "DD-PBE0": -3.95, "r²SCAN": -3.46, "PBEsol": -2.87}, "η_in_HSE06": 0.25}, {"nucleus": "¹⁷O", "count": 1, "place_Å": "1.02 -1.30 -0.91", "from_the_nearest_atom_with_the_most_spin_Å": 1.89, "neighbours": "1 Mn at 1.89 Å and 3 Zr at 2.19 to 2.32 Å", "spin_on_each_atom": {"HSE06": -0.026, "DD-PBE0": -0.017, "r²SCAN": 0.002, "PBEsol": 0.025}, "spin_in_its_sphere_in_HSE06": {"s": -0.002, "p": -0.033}, "isotropic_a_MHz": {"HSE06": 2.47, "DD-PBE0": 2.09, "r²SCAN": 0.74, "PBEsol": 1.08}, "core's_part_of_a_in_HSE06_MHz": -1.21, "axial_b_MHz": {"HSE06": 3.27, "DD-PBE0": 3.03, "r²SCAN": 2.47, "PBEsol": 2.11}, "principal_values_in_HSE06_MHz": [9.02, -0.97, -0.63], "axis_of_b_in_HSE06": "-0.60 0.66 0.45", "quadrupole_coupling_eQVzz/h_MHz": {"HSE06": -4.8, "DD-PBE0": -4.66, "r²SCAN": -4.32, "PBEsol": -3.69}, "η_in_HSE06": 0.18}, {"nucleus": "¹⁷O", "count": 1, "place_Å": "-0.70 0.80 -1.54", "from_the_nearest_atom_with_the_most_spin_Å": 1.87, "neighbours": "1 Mn at 1.87 Å and 2 Zr at 2.10 Å", "spin_on_each_atom": {"HSE06": -0.009, "DD-PBE0": 0.005, "r²SCAN": 0.031, "PBEsol": 0.057}, "spin_in_its_sphere_in_HSE06": {"p": -0.017}, "isotropic_a_MHz": {"HSE06": -0.11, "DD-PBE0": -0.3, "r²SCAN": -1.35, "PBEsol": -0.17}, "core's_part_of_a_in_HSE06_MHz": -0.56, "axial_b_MHz": {"HSE06": 4.08, "DD-PBE0": 3.84, "r²SCAN": 3.28, "PBEsol": 3.22}, "principal_values_in_HSE06_MHz": [8.05, -7.04, -1.33], "axis_of_b_in_HSE06": "0.44 -0.43 0.79", "quadrupole_coupling_eQVzz/h_MHz": {"HSE06": -4.55, "DD-PBE0": -4.38, "r²SCAN": -3.99, "PBEsol": -3.51}, "η_in_HSE06": 0.23}, {"nucleus": "¹⁷O", "count": 1, "place_Å": "-1.59 0.90 3.67", "from_the_nearest_atom_with_the_most_spin_Å": 4.1, "neighbours": "3 Zr at 2.05 to 2.19 Å", "spin_on_each_atom": {"HSE06": 0.031, "DD-PBE0": 0.034, "r²SCAN": 0.044, "PBEsol": 0.057}, "spin_in_its_sphere_in_HSE06": {"s": 0.001, "p": 0.028}, "isotropic_a_MHz": {"HSE06": -1.6, "DD-PBE0": -1.54, "r²SCAN": -2.13, "PBEsol": -1.17}, "core's_part_of_a_in_HSE06_MHz": 1.15, "axial_b_MHz": {"HSE06": -1.51, "DD-PBE0": -1.63, "r²SCAN": -1.99, "PBEsol": -2.34}, "principal_values_in_HSE06_MHz": [-4.62, -0.12, -0.05], "axis_of_b_in_HSE06": "-0.25 0.15 0.96", "quadrupole_coupling_eQVzz/h_MHz": {"HSE06": 1.0, "DD-PBE0": 0.97, "r²SCAN": 0.9, "PBEsol": 0.82}, "η_in_HSE06": 0.84}, {"nucleus": "⁹¹Zr", "count": 1, "place_Å": "-2.49 -0.24 -1.90", "from_the_nearest_atom_with_the_most_spin_Å": 3.14, "neighbours": "7 O at 2.04 to 2.28 Å", "spin_on_each_atom": {"HSE06": 0.001, "DD-PBE0": 0.001, "r²SCAN": 0.001, "PBEsol": 0.002}, "spin_in_its_sphere_in_HSE06": {"s": 0.002}, "isotropic_a_MHz": {"HSE06": -3.49, "DD-PBE0": -3.72, "r²SCAN": -3.17, "PBEsol": -3.98}, "axial_b_MHz": {"HSE06": -0.5, "DD-PBE0": -0.51, "r²SCAN": -0.5, "PBEsol": -0.59}, "principal_values_in_HSE06_MHz": [-4.48, -3.2, -2.79], "axis_of_b_in_HSE06": "0.74 0.08 0.67", "quadrupole_coupling_eQVzz/h_MHz": {"HSE06": -21.8, "DD-PBE0": -21.7, "r²SCAN": -21.5, "PBEsol": -21.2}, "η_in_HSE06": 0.23}, {"nucleus": "¹⁷O", "count": 1, "place_Å": "0.71 -1.07 1.60", "from_the_nearest_atom_with_the_most_spin_Å": 2.05, "neighbours": "1 Mn at 2.05 Å and 3 Zr at 2.16 to 2.48 Å", "spin_on_each_atom": {"HSE06": -0.009, "DD-PBE0": -0.003, "r²SCAN": 0.009, "PBEsol": 0.025}, "spin_in_its_sphere_in_HSE06": {"s": -0.001, "p": -0.016}, "isotropic_a_MHz": {"HSE06": 0.26, "DD-PBE0": 0.16, "r²SCAN": -0.88, "PBEsol": 0.13}, "core's_part_of_a_in_HSE06_MHz": -0.58, "axial_b_MHz": {"HSE06": 1.9, "DD-PBE0": 1.82, "r²SCAN": 1.61, "PBEsol": 1.67}, "principal_values_in_HSE06_MHz": [4.07, -1.85, -1.43], "axis_of_b_in_HSE06": "0.32 -0.52 0.79", "quadrupole_coupling_eQVzz/h_MHz": {"HSE06": -3.49, "DD-PBE0": -3.43, "r²SCAN": -3.24, "PBEsol": -2.92}, "η_in_HSE06": 0.27}], "agreement_between_methods": {"about": "Each is against HSE06. The overlap is 1 − Σ|s − s′|/Σ(|s| + |s′|) over all atoms, and is 1 where their spins are the same. The counts and the mean are over the shells above that have a principal value of 5 MHz or more in HSE06, and the mean is of the changes' sizes, in the principal value whose axis lies nearest to that of HSE06's largest. DD-PBE0 has nearly HSE06's share of exact exchange in this host, so their agreement is little test.", "DD-PBE0": {"overlap_of_the_atoms'_spins": 0.98, "shells_with_the_same_sign_of_a": "5 of 5", "same_strongest_shell": true, "mean_change_in_the_largest_principal_value_percent": 5}, "r²SCAN": {"overlap_of_the_atoms'_spins": 0.94, "shells_with_the_same_sign_of_a": "5 of 5", "same_strongest_shell": true, "mean_change_in_the_largest_principal_value_percent": 25}, "PBEsol": {"overlap_of_the_atoms'_spins": 0.87, "shells_with_the_same_sign_of_a": "5 of 5", "same_strongest_shell": true, "mean_change_in_the_largest_principal_value_percent": 23}}, "host_crystal": {"space_group": "P2_1/c", "primitive_cell_Å": ["5.1534 0.0000 -0.0098", "0.0000 5.2249 0.0000", "-0.8617 0.0000 5.2606"], "supercell_matrix": [[-1, -2, -1], [1, -2, 1], [-2, 1, 1]], "nearest_image_Å": 12.5}, "run_times": ["a rough start in PBEsol or PBEsol+U, an HSE06 relaxation, and the couplings in HSE06 and then in the three other methods, in VASP (144 atoms): 16,933 s on 16 vCPUs (AMD EPYC).", "a rough start in PBEsol or PBEsol+U and an HSE06 relaxation of the other state, in VASP (144 atoms): 5,803 s on 16 vCPUs (Intel Xeon)."]}